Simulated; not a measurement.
{"formula": "Ca3PuBr8", "space_group": "R-3m", "property": "band gap", "method": {"name": "HSE06, without phonons or spin–orbit coupling", "program": "dft", "known_error": "We have no test on such magnets, and in our tests on four magnetic dioxides of actinides HSE06 missed the measured gap by 0.3 eV on average."}, "notes": ["Spin–orbit coupling, which is left out, splits the 5f bands of plutonium, and may change this gap markedly.", "HSE06 with spin–orbit coupling isn't set up here for magnets.", "The remaining notes are on the crystal's structure and ground state.", "A partly filled 5f shell has several states in r²SCAN, and a calculation can end in one that is up to 0.1 eV per atom above the lowest, with another gap and another ranking of the magnetic orders. In our tests, r²SCAN put plutonium's dihalides, Pu₂Cl₅ and Pu₂Br₅ 50 to 150 meV per atom below mixtures of the metal and the trihalide. That is doubtful, since a study of the phase diagram of Pu and PuCl₃ found no lower chloride (Los Alamos report LADC-5728).", "r²SCAN puts the filled 5f levels of plutonium too high and the empty ones too low, so the real gap may be much wider than r²SCAN's, as it was by 1.5 to 2 eV in our tests of three dioxides.", "r²SCAN+rVV10 can choose the wrong magnetic order, or give one to a crystal that really has none."], "caution": "The crystal's structure or ground state is in some doubt; see the notes after the results.", "structure": {"cell": {"a": 8.582, "c": 18.539}, "sites": [["Ca", "9d", 0.5, 0, 0.5], ["Pu", "3b", 0, 0, 0.5], ["Br", "6c", 0, 0, 0.2502], ["Br", "18h", 0.1612, 0.8388, 0.0826]], "relaxed_in": "r²SCAN+rVV10", "starting_structure": "a calculated one from the Alexandria database"}, "values": {"band_gap_eV": 1.64, "gap_type": "direct", "valence_top_at": "Γ", "conduction_bottom_at": "Γ", "least_direct_gap_eV": 1.64, "band_gap_with_spin_orbit_eV": null}, "ground_state": {"method": "r²SCAN+rVV10", "program": "dft", "energy_above_hull_meV_per_atom": 23, "band_gap_eV": 0.38, "band_gap_with_spin_orbit_eV": 0.0, "magnetic_order": "ferromagnetic", "kind_of_order_is_decided_in_this_method": false}, "notes_on_the_results": {"notes": ["Both edges belong to the majority spin.", "The remaining notes are on the crystal's structure and ground state.", "The ground state's moments on plutonium are the spins alone, without the orbital moments that spin–orbit coupling brings. The real moments on plutonium, and their order, may be quite different, or they may vanish.", "The magnetic order is undecided, since the lowest states are too close to rank with confidence. The spins lie 7.9 Å or more apart and hardly couple, so they would be paramagnetic at all but the lowest temperatures.", "The gap depends on the order: in r²SCAN+rVV10 and on the same k-points, another state, with opposed spins and no net moment, has a gap that is 0.11 eV wider."]}, "run_times": {"this_property": ["HSE06 single point with band energies, 2 runs (12 atoms, 3×3×3 k-mesh, bands at 3 k-points, spin-polarised): 3.2 to 3.6 min each on 16 vCPUs (Intel Xeon).", "PBEsol+U single point, 2 runs (12 atoms, 9 k-points, spin-polarised): 7 to 18 s each on 4 vCPUs (Intel Xeon).", "PBEsol+U search for the lowest filling of the orbitals (12 atoms, 9 k-points, spin-polarised, light settings): 29 s on 4 vCPUs (Intel Xeon).", "Together these used 1.9 vCPU-hours."]}}